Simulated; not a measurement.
{"material": "amorphous La₁O₁.₂₉N₀.₁₄ on InGaAs₂", "family": "amorphous insulators on silicon, germanium and other cubic channels", "design": {"channel": "InGaAs2", "host": "La", "guest": null, "share": 0.3, "nitrogen": 0.1}, "what": "one periodic stack of amorphous La₁O₁.₂₉N₀.₁₄ and InGaAs₂(001), with two interfaces", "formula": "Ga24In24La52As40N8O78", "method": "A stack is periodic, with two abrupt interfaces on InGaAs₂(001), and has no native oxide, interlayer, hydrogen or fixed charge. Both of the channel's faces end in Ga and In. The insulator has just enough extra anions to take the electrons of the faces' cut bonds. The channel is an unstrained, ordered cell of eight atoms, and not a random alloy. The insulator was melted and quenched between the faces by the learned potential PET-MAD, with every mass set to 25 u, under restraints that keep the channel whole, its back bonds free of anions, the anions apart and the film unpolarised. Then r²SCAN relaxed it for up to about eight steps at one k-point, with the channel's inner planes held, and lined up the two sides by the potentials at their atoms. The insulator's edges are medians over 6 cells of the glass alone, which PET-MAD quenched and r²SCAN relaxed. They are from PBE0 with 1/ε∞ of exact exchange, in one snapshot of PET-MAD's zero-point and 300 K vibrations. The channel's edges are HSE06's at r²SCAN's lattice, with the valence edge raised as spin–orbit coupling raises r²SCAN's. The code is our DFT code, but for the channel's lattice and spin–orbit shift and the glass's ε∞, which are VASP's.", "check_against_measurements": {"summary": "This method failed its check, against internal photoemission from one group on 12 channels and photoemission from seven groups on silicon. Between channels, a change in the insulator's conduction edge over the channel's valence edge was 0.68 eV off (root mean square), where 0.5 was allowed and predicting no change gives 0.70. A change of insulator was 0.69 eV off for electrons, against 0.64, and 0.87 for holes, against 0.92. Without silica, both were about twice as far off as predicting no change. Against internal photoemission, the conduction edges of insulators other than silica lay 0.5 eV too low on silicon, on average, and 0.5 eV too high on germanium. Barriers for holes were 0.7 eV too high on average, and Al₂O₃'s and HfO₂'s on silicon 0.9 to 2.3 eV too high. Nine of the alloy channels weren't compared, SiGe among them. The channel's gap, which the barrier for electrons subtracts, is unchecked, as are the density, the permittivity and the bonds.", "properties": {}}, "caveats": ["The potential feels no long-range field, and it sets where the ions near the interface end up, and so the interface's dipole. Melting eight pairs again in r²SCAN moved their mean barriers by up to 0.7 eV, and the standard errors leave that out.", "A stack has a gap if r²SCAN gives it over 0.3 eV at its one k-point. The others are averaged in, and the mean is unsound if they are the majority.", "By our own rule, a cell is partly crystallised if its cations' strongest Bragg peak is over half a perfect crystal's. Glassy ones have 0.15 to 0.4 of it, and some lie between.", "The hybrid's gaps of these glasses can miss those of real films by about 2 eV either way. Silica's is 9.9 eV against a measured 8.9 (Afanas'ev and Stesmans, 2000)."], "this_stack": {"electron_barrier_ev": 2.415, "hole_barrier_ev": 0.983, "r2scan_gap_at_one_k_point_ev": 1.127}, "mean_of_all_stacks": {"electron_barrier_ev": 2.419, "hole_barrier_ev": 0.979, "percent_with_a_gap": 90.0}, "partly_crystallised": false, "strongest_bragg_peak_of_the_cations": 0.249, "mean_atom_of_the_channel_faces": {"bonds_to_insulator_anions": 2.125, "bonds_to_insulator_cations": 0.0, "bonds_along_the_face": 0.0, "share_with_under_four_bonds": 0.0}, "largest_force_left_ev_angstrom": 0.365, "quench_ps": 13.8, "structure_from_learned_potential": {"lattice_angstrom": [[11.782, 0.0, 0.0], [0.0, 11.782, 0.0], [0.0, 0.0, 34.991]], "sites_fractional": [["Ga", 0.0119, 0.9924, 0.4244], ["In", 0.2541, 0.2221, 0.4253], ["Ga", 0.9883, 0.485, 0.4283], ["In", 0.1995, 0.6978, 0.4259], ["Ga", 0.5483, 0.032, 0.421], ["In", 0.7723, 0.268, 0.4176], ["Ga", 0.4574, 0.473, 0.4161], ["In", 0.8034, 0.8098, 0.4245], ["As", 0.1139, 0.3615, 0.3848], ["As", 0.3955, 0.1185, 0.3802], ["As", 0.116, 0.861, 0.3809], ["As", 0.3704, 0.6259, 0.3782], ["As", 0.6107, 0.3751, 0.3794], ["As", 0.896, 0.1238, 0.3798], ["As", 0.6284, 0.8773, 0.3796], ["As", 0.8845, 0.6298, 0.3837], ["Ga", 0.0024, 0.2501, 0.3374], ["In", 0.2486, 0.9936, 0.3386], ["Ga", 0.9975, 0.748, 0.3373], ["In", 0.239, 0.4883, 0.3374], ["Ga", 0.4997, 0.2491, 0.3362], ["In", 0.7563, 0.0068, 0.3361], ["Ga", 0.5015, 0.7519, 0.3358], ["In", 0.7513, 0.5066, 0.3383], ["As", 0.1151, 0.125, 0.2946], ["As", 0.385, 0.375, 0.2946], ["As", 0.1151, 0.625, 0.2946], ["As", 0.385, 0.875, 0.2946], ["As", 0.6151, 0.125, 0.2946], ["As", 0.885, 0.375, 0.2946], ["As", 0.6151, 0.625, 0.2946], ["As", 0.885, 0.875, 0.2946], ["Ga", 0.0, 0.0, 0.2525], ["In", 0.25, 0.25, 0.2525], ["Ga", 0.0, 0.5, 0.2525], ["In", 0.25, 0.75, 0.2525], ["Ga", 0.5, 0.0, 0.2525], ["In", 0.75, 0.25, 0.2525], ["Ga", 0.5, 0.5, 0.2525], ["In", 0.75, 0.75, 0.2525], ["As", 0.1151, 0.375, 0.2104], ["As", 0.385, 0.125, 0.2104], ["As", 0.1151, 0.875, 0.2104], ["As", 0.385, 0.625, 0.2104], ["As", 0.6151, 0.375, 0.2104], ["As", 0.885, 0.125, 0.2104], ["As", 0.6151, 0.875, 0.2104], ["As", 0.885, 0.625, 0.2104], ["Ga", 0.0, 0.25, 0.1684], ["In", 0.25, 0.0, 0.1684], ["Ga", 0.0, 0.75, 0.1684], ["In", 0.25, 0.5, 0.1684], ["Ga", 0.5, 0.25, 0.1684], ["In", 0.75, 0.0, 0.1684], ["Ga", 0.5, 0.75, 0.1684], ["In", 0.75, 0.5, 0.1684], ["As", 0.1151, 0.125, 0.1263], ["As", 0.385, 0.375, 0.1263], ["As", 0.1151, 0.625, 0.1263], ["As", 0.385, 0.875, 0.1263], ["As", 0.6151, 0.125, 0.1263], ["As", 0.885, 0.375, 0.1263], ["As", 0.6151, 0.625, 0.1263], ["As", 0.885, 0.875, 0.1263], ["Ga", 0.9962, 0.0054, 0.0847], ["In", 0.2541, 0.2481, 0.0831], ["Ga", 0.0016, 0.4995, 0.0865], ["In", 0.2535, 0.7537, 0.0839], ["Ga", 0.499, 0.9974, 0.0825], ["In", 0.7548, 0.2442, 0.0837], ["Ga", 0.5015, 0.4991, 0.0842], ["In", 0.7502, 0.7507, 0.0842], ["As", 0.1169, 0.3826, 0.0423], ["As", 0.3809, 0.1215, 0.0363], ["As", 0.1219, 0.8941, 0.0439], ["As", 0.3972, 0.6323, 0.04], ["As", 0.6279, 0.38, 0.0427], ["As", 0.8888, 0.1265, 0.0377], ["As", 0.625, 0.878, 0.0391], ["As", 0.8941, 0.6258, 0.045], ["Ga", 0.9906, 0.2753, 0.9986], ["In", 0.203, 0.0411, 0.9934], ["Ga", 0.0066, 0.7624, 0.0081], ["In", 0.2248, 0.5414, 0.0056], ["Ga", 0.527, 0.2399, 0.005], ["In", 0.7634, 0.9937, 0.9933], ["Ga", 0.5537, 0.7204, 0.9994], ["In", 0.7838, 0.4883, 0.0009], ["La", 0.5195, 0.4983, 0.6669], ["O", 0.1032, 0.1801, 0.9689], ["O", 0.3833, 0.3899, 0.5324], ["La", 0.5935, 0.8051, 0.8212], ["O", 0.1843, 0.5872, 0.728], ["N", 0.9029, 0.9235, 0.4566], ["O", 0.1139, 0.3763, 0.9], ["La", 0.3534, 0.6419, 0.5851], ["O", 0.5278, 0.542, 0.4581], ["La", 0.7472, 0.0501, 0.8659], ["O", 0.558, 0.6248, 0.7873], ["La", 0.6876, 0.0333, 0.7591], ["La", 0.486, 0.2836, 0.4909], ["O", 0.1206, 0.1684, 0.8584], ["O", 0.6321, 0.9551, 0.7], ["O", 0.6832, 0.7396, 0.4641], ["La", 0.9479, 0.8652, 0.7595], ["O", 0.9165, 0.1439, 0.5185], ["O", 0.7446, 0.8038, 0.868], ["La", 0.915, 0.68, 0.6749], ["O", 0.8784, 0.3555, 0.5854], ["La", 0.996, 0.2043, 0.6038], ["La", 0.2202, 0.4624, 0.4951], ["O", 0.0993, 0.6162, 0.6486], ["O", 0.5164, 0.6845, 0.8696], ["O", 0.5565, 0.7024, 0.5947], ["La", 0.0339, 0.5265, 0.5914], ["O", 0.3195, 0.546, 0.8138], ["La", 0.0726, 0.041, 0.6904], ["La", 0.8013, 0.3679, 0.6693], ["O", 0.0458, 0.9972, 0.6223], ["O", 0.8746, 0.0251, 0.7284], ["La", 0.2077, 0.3716, 0.83], ["N", 0.8643, 0.3963, 0.4507], ["O", 0.4979, 0.7748, 0.9527], ["O", 0.7003, 0.6407, 0.6837], ["La", 0.5982, 0.7949, 0.6637], ["La", 0.6529, 0.6698, 0.9142], ["La", 0.4738, 0.3047, 0.7541], ["La", 0.5584, 0.8882, 0.5658], ["La", 0.669, 0.3102, 0.9267], ["O", 0.1338, 0.9297, 0.5319], ["O", 0.1321, 0.0744, 0.4471], ["O", 0.6522, 0.4288, 0.62], ["O", 0.4371, 0.6841, 0.6895], ["La", 0.6554, 0.2349, 0.5951], ["O", 0.2541, 0.5213, 0.9469], ["La", 0.9949, 0.215, 0.908], ["La", 0.2269, 0.9639, 0.5903], ["O", 0.6624, 0.6172, 0.9802], ["La", 0.3057, 0.9585, 0.4863], ["N", 0.9008, 0.3757, 0.9653], ["N", 0.0864, 0.5841, 0.458], ["O", 0.6433, 0.4765, 0.8939], ["O", 0.4948, 0.9474, 0.4628], ["O", 0.6274, 0.1358, 0.9812], ["La", 0.8949, 0.901, 0.5841], ["La", 0.7842, 0.3315, 0.8208], ["La", 0.8588, 0.3376, 0.5194], ["O", 0.8185, 0.1335, 0.808], ["O", 0.8181, 0.0954, 0.6], ["O", 0.8224, 0.5136, 0.803], ["O", 0.4861, 0.1133, 0.7403], ["La", 0.7228, 0.5511, 0.4629], ["N", 0.2972, 0.7633, 0.4727], ["La", 0.8973, 0.8535, 0.9165], ["O", 0.5971, 0.1461, 0.896], ["La", 0.7262, 0.5777, 0.586], ["O", 0.4809, 0.3007, 0.9585], ["O", 0.8975, 0.4803, 0.7108], ["O", 0.2667, 0.9795, 0.6899], ["La", 0.0801, 0.7411, 0.5114], ["O", 0.1863, 0.5968, 0.5458], ["La", 0.0215, 0.1387, 0.8018], ["O", 0.1856, 0.1539, 0.5733], ["O", 0.6448, 0.1388, 0.4444], ["La", 0.7681, 0.0415, 0.4934], ["La", 0.0372, 0.5256, 0.9318], ["La", 0.1081, 0.1496, 0.5105], ["O", 0.1265, 0.3647, 0.6205], ["O", 0.07, 0.5815, 0.8233], ["O", 0.3801, 0.9339, 0.5469], ["O", 0.361, 0.3788, 0.4437], ["O", 0.5855, 0.324, 0.8134], ["O", 0.5546, 0.9576, 0.6239], ["La", 0.2091, 0.4639, 0.6728], ["La", 0.3034, 0.3207, 0.9296], ["O", 0.7484, 0.5096, 0.5252], ["La", 0.4978, 0.5, 0.8433], ["O", 0.1161, 0.0325, 0.7577], ["O", 0.9117, 0.6778, 0.7503], ["O", 0.9437, 0.2013, 0.6669], ["O", 0.9053, 0.8505, 0.9807], ["La", 0.2299, 0.7752, 0.6828], ["O", 0.7368, 0.9212, 0.5428], ["O", 0.9144, 0.65, 0.9027], ["O", 0.9591, 0.7126, 0.5617], ["O", 0.3836, 0.4346, 0.7121], ["O", 0.6621, 0.2382, 0.524], ["O", 0.3577, 0.1208, 0.9058], ["O", 0.313, 0.1807, 0.4834], ["O", 0.0096, 0.3273, 0.797], ["O", 0.374, 0.3565, 0.8722], ["O", 0.2197, 0.7871, 0.8861], ["La", 0.4964, 0.0937, 0.6693], ["O", 0.2678, 0.9368, 0.9499], ["O", 0.7445, 0.8492, 0.7802], ["O", 0.0814, 0.3481, 0.5198], ["O", 0.3034, 0.8004, 0.7655], ["O", 0.6408, 0.4192, 0.7181], ["O", 0.4589, 0.2047, 0.6114], ["O", 0.812, 0.2512, 0.8822], ["O", 0.5952, 0.0086, 0.8229], ["La", 0.4441, 0.1645, 0.8434], ["La", 0.2995, 0.7399, 0.9405], ["La", 0.3123, 0.3119, 0.5888], ["La", 0.7934, 0.0441, 0.664], ["La", 0.7207, 0.5787, 0.7467], ["La", 0.4889, 0.7462, 0.4474], ["O", 0.723, 0.9556, 0.9356], ["N", 0.3501, 0.491, 0.626], ["La", 0.02, 0.5071, 0.761], ["La", 0.3121, 0.0089, 0.7629], ["O", 0.0234, 0.8224, 0.8214], ["O", 0.8707, 0.5522, 0.6282], ["La", 0.5113, 0.0316, 0.9408], ["La", 0.2028, 0.728, 0.823], ["O", 0.2795, 0.7878, 0.6188], ["O", 0.0446, 0.8425, 0.698], ["O", 0.9479, 0.0244, 0.8919], ["O", 0.8054, 0.8326, 0.6374], ["N", 0.6671, 0.1943, 0.6631], ["La", 0.3764, 0.6165, 0.7509], ["N", 0.3222, 0.2471, 0.7951], ["La", 0.2128, 0.9989, 0.883], ["O", 0.3227, 0.9919, 0.8311], ["O", 0.1106, 0.6744, 0.9787], ["La", 0.8972, 0.6729, 0.835]]}, "structure_after_r2scan": {"lattice_angstrom": [[11.782, 0.0, 0.0], [0.0, 11.782, 0.0], [0.0, 0.0, 34.991]], "sites_fractional": [["Ga", 0.0088, 0.997, 0.4226], ["In", 0.252, 0.2248, 0.4256], ["Ga", 0.987, 0.4876, 0.4273], ["In", 0.2056, 0.6974, 0.4267], ["Ga", 0.551, 0.037, 0.4187], ["In", 0.7708, 0.2695, 0.4169], ["Ga", 0.459, 0.476, 0.4156], ["In", 0.8023, 0.8149, 0.4233], ["As", 0.1134, 0.3625, 0.3841], ["As", 0.3942, 0.1225, 0.3799], ["As", 0.116, 0.8608, 0.3811], ["As", 0.3723, 0.628, 0.3767], ["As", 0.6089, 0.3744, 0.3783], ["As", 0.8965, 0.1286, 0.3784], ["As", 0.6281, 0.8792, 0.3773], ["As", 0.8851, 0.6336, 0.3829], ["Ga", 0.0039, 0.252, 0.3367], ["In", 0.2491, 0.9937, 0.3396], ["Ga", 0.999, 0.749, 0.3374], ["In", 0.2399, 0.4893, 0.3379], ["Ga", 0.4994, 0.2495, 0.336], ["In", 0.7585, 0.009, 0.336], ["Ga", 0.5022, 0.7527, 0.3361], ["In", 0.751, 0.5071, 0.3391], ["As", 0.1151, 0.125, 0.2946], ["As", 0.385, 0.375, 0.2946], ["As", 0.1151, 0.625, 0.2946], ["As", 0.385, 0.875, 0.2946], ["As", 0.6151, 0.125, 0.2946], ["As", 0.885, 0.375, 0.2946], ["As", 0.6151, 0.625, 0.2946], ["As", 0.885, 0.875, 0.2946], ["Ga", 0.0, 0.0, 0.2525], ["In", 0.25, 0.25, 0.2525], ["Ga", 0.0, 0.5, 0.2525], ["In", 0.25, 0.75, 0.2525], ["Ga", 0.5, 0.0, 0.2525], ["In", 0.75, 0.25, 0.2525], ["Ga", 0.5, 0.5, 0.2525], ["In", 0.75, 0.75, 0.2525], ["As", 0.1151, 0.375, 0.2104], ["As", 0.385, 0.125, 0.2104], ["As", 0.1151, 0.875, 0.2104], ["As", 0.385, 0.625, 0.2104], ["As", 0.6151, 0.375, 0.2104], ["As", 0.885, 0.125, 0.2104], ["As", 0.6151, 0.875, 0.2104], ["As", 0.885, 0.625, 0.2104], ["Ga", 0.0, 0.25, 0.1684], ["In", 0.25, 0.0, 0.1684], ["Ga", 0.0, 0.75, 0.1684], ["In", 0.25, 0.5, 0.1684], ["Ga", 0.5, 0.25, 0.1684], ["In", 0.75, 0.0, 0.1684], ["Ga", 0.5, 0.75, 0.1684], ["In", 0.75, 0.5, 0.1684], ["As", 0.1151, 0.125, 0.1263], ["As", 0.385, 0.375, 0.1263], ["As", 0.1151, 0.625, 0.1263], ["As", 0.385, 0.875, 0.1263], ["As", 0.6151, 0.125, 0.1263], ["As", 0.885, 0.375, 0.1263], ["As", 0.6151, 0.625, 0.1263], ["As", 0.885, 0.875, 0.1263], ["Ga", 0.9953, 0.0057, 0.0844], ["In", 0.2519, 0.2492, 0.0839], ["Ga", 0.0006, 0.4987, 0.0868], ["In", 0.2556, 0.7525, 0.0834], ["Ga", 0.4979, 0.9944, 0.0825], ["In", 0.753, 0.2461, 0.0832], ["Ga", 0.4997, 0.4997, 0.084], ["In", 0.7481, 0.7524, 0.0842], ["As", 0.1122, 0.3789, 0.0431], ["As", 0.3733, 0.115, 0.0391], ["As", 0.1193, 0.8906, 0.0444], ["As", 0.3918, 0.6268, 0.0387], ["As", 0.6233, 0.3809, 0.0422], ["As", 0.8865, 0.1258, 0.0376], ["As", 0.6193, 0.8733, 0.0388], ["As", 0.8883, 0.6214, 0.0467], ["Ga", 0.9865, 0.2754, 0.9981], ["In", 0.1925, 0.0396, 0.9937], ["Ga", 0.9996, 0.7577, 0.0101], ["In", 0.2111, 0.5396, 0.0054], ["Ga", 0.5182, 0.2344, 0.0089], ["In", 0.7513, 0.9987, 0.9943], ["Ga", 0.5512, 0.7132, 0.998], ["In", 0.7822, 0.4865, 0.0003], ["La", 0.4949, 0.4874, 0.6687], ["O", 0.1013, 0.184, 0.9693], ["O", 0.375, 0.3985, 0.5365], ["La", 0.5303, 0.7897, 0.8198], ["O", 0.1596, 0.5799, 0.7292], ["N", 0.8953, 0.9349, 0.4543], ["O", 0.0956, 0.3627, 0.8992], ["La", 0.3526, 0.603, 0.5787], ["O", 0.5338, 0.547, 0.4559], ["La", 0.7126, 0.0266, 0.8683], ["O", 0.5257, 0.6005, 0.7881], ["La", 0.6623, 0.0026, 0.7633], ["La", 0.4809, 0.2927, 0.4947], ["O", 0.077, 0.1579, 0.8507], ["O", 0.6144, 0.9312, 0.7017], ["O", 0.6862, 0.7479, 0.4641], ["La", 0.9576, 0.8517, 0.7564], ["O", 0.8978, 0.1299, 0.5214], ["O", 0.7247, 0.8011, 0.8734], ["La", 0.9007, 0.6628, 0.6751], ["O", 0.8747, 0.3616, 0.5814], ["La", 0.9765, 0.1963, 0.6057], ["La", 0.2048, 0.4432, 0.4935], ["O", 0.0889, 0.6046, 0.6471], ["O", 0.488, 0.6655, 0.8713], ["O", 0.548, 0.671, 0.5951], ["La", 0.0225, 0.521, 0.5892], ["O", 0.2869, 0.5256, 0.8138], ["La", 0.077, 0.0204, 0.6845], ["La", 0.7634, 0.3429, 0.6795], ["O", 0.0362, 0.986, 0.618], ["O", 0.8531, 0.0104, 0.7395], ["La", 0.1776, 0.3443, 0.8296], ["N", 0.8611, 0.4003, 0.4488], ["O", 0.4922, 0.7639, 0.9522], ["O", 0.6784, 0.6176, 0.6842], ["La", 0.5901, 0.7771, 0.662], ["La", 0.6412, 0.6523, 0.911], ["La", 0.4584, 0.2868, 0.7539], ["La", 0.5393, 0.8622, 0.5647], ["La", 0.6549, 0.294, 0.9305], ["O", 0.1464, 0.9337, 0.5274], ["O", 0.1307, 0.0792, 0.4442], ["O", 0.6363, 0.3911, 0.6261], ["O", 0.4104, 0.6764, 0.689], ["La", 0.6261, 0.1937, 0.6002], ["O", 0.2409, 0.5175, 0.947], ["La", 0.9784, 0.198, 0.9067], ["La", 0.2328, 0.9679, 0.5895], ["O", 0.6597, 0.6109, 0.9783], ["La", 0.3111, 0.9706, 0.485], ["N", 0.8956, 0.3752, 0.9658], ["N", 0.0899, 0.5831, 0.4562], ["O", 0.6345, 0.4491, 0.8892], ["O", 0.5019, 0.9535, 0.4609], ["O", 0.6203, 0.1348, 0.9842], ["La", 0.8794, 0.8863, 0.5867], ["La", 0.7428, 0.3293, 0.8295], ["La", 0.8457, 0.3246, 0.5187], ["O", 0.7826, 0.1309, 0.8118], ["O", 0.7984, 0.0863, 0.6052], ["O", 0.7971, 0.5024, 0.8043], ["O", 0.4615, 0.0907, 0.7414], ["La", 0.727, 0.5575, 0.4641], ["N", 0.3056, 0.771, 0.4716], ["La", 0.8852, 0.8429, 0.9215], ["O", 0.5699, 0.1338, 0.899], ["La", 0.7048, 0.533, 0.5874], ["O", 0.4594, 0.2749, 0.9613], ["O", 0.8855, 0.4723, 0.709], ["O", 0.2587, 0.9619, 0.6705], ["La", 0.095, 0.7413, 0.5132], ["O", 0.1775, 0.5765, 0.5426], ["La", 0.9776, 0.1315, 0.7914], ["O", 0.1644, 0.1513, 0.5727], ["O", 0.6507, 0.1407, 0.4416], ["La", 0.7466, 0.0313, 0.4949], ["La", 0.0214, 0.5205, 0.9283], ["La", 0.089, 0.134, 0.51], ["O", 0.1106, 0.3511, 0.6219], ["O", 0.0382, 0.5716, 0.8281], ["O", 0.3873, 0.9648, 0.5445], ["O", 0.3608, 0.3832, 0.4424], ["O", 0.5558, 0.3117, 0.8151], ["O", 0.5395, 0.9391, 0.6221], ["La", 0.1856, 0.4486, 0.6747], ["La", 0.2791, 0.3155, 0.9325], ["O", 0.7308, 0.4932, 0.5233], ["La", 0.4646, 0.4838, 0.8436], ["O", 0.1051, 0.0158, 0.7544], ["O", 0.8862, 0.6727, 0.7523], ["O", 0.936, 0.1757, 0.6705], ["O", 0.8936, 0.8436, 0.9853], ["La", 0.2242, 0.7523, 0.6675], ["O", 0.7163, 0.9127, 0.5452], ["O", 0.8859, 0.6384, 0.9036], ["O", 0.9701, 0.7218, 0.56], ["O", 0.3633, 0.4209, 0.7135], ["O", 0.6408, 0.2229, 0.5264], ["O", 0.3226, 0.1234, 0.9109], ["O", 0.3009, 0.1949, 0.484], ["O", 0.0066, 0.3168, 0.7885], ["O", 0.346, 0.3428, 0.8732], ["O", 0.1972, 0.7765, 0.8908], ["La", 0.4703, 0.0596, 0.6725], ["O", 0.2715, 0.9327, 0.9533], ["O", 0.6957, 0.8167, 0.7847], ["O", 0.0617, 0.3345, 0.5161], ["O", 0.3295, 0.7857, 0.785], ["O", 0.6228, 0.404, 0.7229], ["O", 0.4233, 0.1796, 0.6172], ["O", 0.7908, 0.2293, 0.8881], ["O", 0.5632, 0.9947, 0.8265], ["La", 0.4227, 0.1581, 0.8485], ["La", 0.2948, 0.7327, 0.9424], ["La", 0.2922, 0.2981, 0.5907], ["La", 0.7823, 0.0288, 0.6702], ["La", 0.6953, 0.5784, 0.7501], ["La", 0.4919, 0.7514, 0.4463], ["O", 0.7317, 0.9675, 0.9364], ["N", 0.3316, 0.4775, 0.6274], ["La", 0.9953, 0.5018, 0.7627], ["La", 0.2958, 0.0141, 0.7739], ["O", 0.0084, 0.812, 0.8201], ["O", 0.8593, 0.569, 0.6214], ["La", 0.4696, 0.0438, 0.9464], ["La", 0.183, 0.7062, 0.829], ["O", 0.2772, 0.7711, 0.6045], ["O", 0.0389, 0.8277, 0.6946], ["O", 0.9836, 0.9992, 0.9039], ["O", 0.7941, 0.8254, 0.6427], ["N", 0.6468, 0.1683, 0.6683], ["La", 0.3469, 0.6084, 0.752], ["N", 0.3088, 0.2189, 0.7945], ["La", 0.1823, 0.9863, 0.8871], ["O", 0.3048, 0.9892, 0.8386], ["O", 0.0996, 0.669, 0.9797], ["La", 0.8675, 0.6751, 0.834]]}, "definitions": "The barrier for holes is the channel's valence edge less the insulator's, and that for electrons is the insulator's conduction edge less the channel's. By our own rule, the glass's valence edge passes over one filled level for every 20 anions, which in oxides usually puts it 0.2 to 0.7 eV under the highest, and with nitrogen can put it further. Its conduction edge passes over up to as many empty levels that are spread over fewer than ten atoms.", "run_times": ["r²SCAN and HSE06 on the channel's crystal in our DFT code (8 atoms): 279 s on 16 vCPUs (AMD EPYC).", "melt, quench and vibrations of the glass with PET-MAD, 6 runs (90 atoms): 1,530 to 3,086 s each on 4 vCPUs (AMD EPYC).", "r²SCAN relaxation of the glass in our DFT code, 6 runs (90 atoms): 169 to 448 s each on 16 vCPUs (AMD EPYC, Intel Xeon).", "levels of the glass in our DFT code, once with HSE06 and twice with dielectric-dependent PBE0, 6 runs (90 atoms): 265 to 980 s each on 16 vCPUs (AMD EPYC, Intel Xeon).", "melt and quench of the insulator on the channel with PET-MAD, 10 runs (226 atoms): 776 to 1,636 s each on 16 vCPUs (AMD EPYC).", "r²SCAN relaxation of the stack in our DFT code, 10 runs (226 atoms): 443 to 920 s each on 16 vCPUs (AMD EPYC, Intel Xeon)."]}